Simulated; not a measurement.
{"formula": "Na5OsO6", "space_group": "C2/m", "property": "electronic permittivity and Born charges", "method": {"name": "HSE06 perturbation theory, with the ions held, on the structure from r²SCAN, in its magnetic order", "program": "dft", "known_error": "In our tests of HSE06 on 15 magnetic insulators, beside four in which it gave no value or didn't finish, the electronic permittivity was typically 6% from the measured one, and no crystal's mean error was much over 10%, except in two compounds of Eu, whose values were 20 and 51% too high, but no tested crystal had a moment on a 4d or 5d metal."}, "notes": ["The indices and the reflectance, at normal incidence, hold well below the gap and above the vibrations, and the polarisability is by Clausius and Mossotti's relation. A single permittivity is a mean over directions, and the single index and the reflectance follow from the mean electronic permittivity. The principal indices are listed lowest first, and the birefringence is their spread.", "Tensors have x along a and y in the plane of a and b, and a Born tensor is that of the atom at its site's listed position, with a row for each direction of the field. An element's sites are numbered in the structure's order.", "The structure's stability wasn't tested in HSE06.", "The values leave out spin–orbit coupling.", "The remaining notes are on the crystal's structure and ground state.", "The magnetic orders were compared without spin–orbit coupling, which is strong on Os, and can change which is lowest.", "r²SCAN can choose the wrong magnetic order, or give one to a crystal that really has none."], "caution": "Some of these results are doubtful; see the notes after them.", "structure": {"cell": {"a": 5.637, "b": 9.681, "c": 5.546, "beta": 110.55}, "sites": [["Na", "2a", 0, 0, 0], ["Na", "4g", 0, 0.3234, 0], ["Na", "4h", 0, 0.1676, 0.5], ["Os", "2d", 0, 0.5, 0.5], ["O", "4i", 0.2998, 0, 0.7033], ["O", "8j", 0.2116, 0.3595, 0.717]], "relaxed_in": "r²SCAN", "starting_structure": "a calculated one from the Materials Project"}, "values": {"electronic_permittivity": 3.66, "refractive_index": 1.91, "principal_refractive_indices": [1.86, 1.909, 1.972], "birefringence": 0.112, "reflectance_below_the_gap": 0.098, "electronic_polarisability_Å3_per_formula_unit": 15.9, "electronic_permittivity_tensor": [[3.63, 0, 0.05], [0, 3.89, 0], [0.05, 0, 3.47]], "born_charges_e": [{"site": "Na1", "mean": 1.13, "tensor": [[1.37, 0, 0.1], [0, 0.55, 0], [0.08, 0, 1.46]]}, {"site": "Na2", "mean": 1.19, "tensor": [[0.8, 0, -0.07], [0, 1.24, 0], [-0.03, 0, 1.53]]}, {"site": "Na3", "mean": 1.0, "tensor": [[1.29, 0, 0.02], [0, 1.22, 0], [-0.02, 0, 0.49]]}, {"site": "Os", "mean": 6.52, "tensor": [[6.84, 0, -0.19], [0, 6.53, 0], [-0.18, 0, 6.18]]}, {"site": "O1", "mean": -2.02, "tensor": [[-2.87, 0, 1.05], [0, -1.23, 0], [0.98, 0, -1.96]]}, {"site": "O2", "mean": -2.0, "tensor": [[-1.66, 0.75, -0.48], [0.75, -2.39, 1.01], [-0.44, 0.91, -1.94]]}]}, "ground_state": {"method": "r²SCAN", "program": "dft", "energy_above_hull_meV_per_atom": 0, "magnetic_order": "antiferromagnetic"}, "notes_on_the_results": {"notes": ["Where the gap without exact exchange is narrow or closed, as it is here, HSE06's electronic permittivity can be far off.", "The remaining notes are on the crystal's structure and ground state.", "Without a U, the gap in r²SCAN of a compound with moments on an open d shell can be several times too narrow."]}, "run_times": {"this_property": ["HSE06 single point (24 atoms, 32 k-points, spin-polarised): 60 s on 16 vCPUs (AMD EPYC).", "HSE06 DFPT permittivity and Born charges with their ground state (24 atoms, 32 k-points, further k-points of its own for the field's response, spin-polarised): 7.7 min on 32 vCPUs (AMD EPYC).", "Together these used 4.4 vCPU-hours."]}}